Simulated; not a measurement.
{"formula": "MoCr2Si", "space_group": "Ama2", "property": "plasma frequency and Fermi velocity", "method": {"name": "r²SCAN", "program": "The DFT code and BoltzTraP2 26.3.1", "known_error": "In our tests on 28 metals, its plasma frequencies missed the measured ones by 13% in the median and were mostly too high, most of all in the magnets Fe and FeSn, at 1.7 and 2.6 times the measured."}, "notes": ["BoltzTraP2 interpolated the bands from 462 irreducible k-points. The sums over the Fermi surface are at 300 K, without spin–orbit coupling. The plasma frequency is Drude's, unscreened. All electrons are taken to have one mean free path λ, which isn't calculated. Correlations that make electrons heavier are left out.", "These are the figures of the magnetic order that is given, and can change much with that order.", "The remaining notes are on the crystal's structure and ground state.", "r²SCAN puts the magnetic metals Cr, Fe and Co too low in energy beside many of their compounds, so one that has been made can seem unstable, most of all where that element is among its competing phases.", "r²SCAN can give a metal moments that are too large, or that the real one lacks, and can choose the wrong order."], "values": {"plasma_frequency_eV": 3.43, "rms_fermi_velocity_1e5_m_per_s": 3.31, "resistivity_times_mean_free_path_1e-16_ohm_m2": 14.3, "lowest_plasma_frequency_eV": 2.73, "highest_plasma_frequency_eV": 4.51, "resistivity_times_mean_free_path_along_best_axis_1e-16_ohm_m2": 8.49, "resistivity_times_mean_free_path_along_worst_axis_1e-16_ohm_m2": 22.1}, "structure": {"cell": {"a": 4.635, "b": 6.623, "c": 6.627}, "sites": [["Mo", "4b", 0.25, 0.1257, 0], ["Cr", "4a", 0, 0, 0.3732], ["Cr", "4b", 0.25, 0.3722, 0.2474], ["Si", "4b", 0.25, 0.2413, 0.624]], "relaxed_in": "r²SCAN", "starting_structure": "a calculated one from the Open Quantum Materials Database"}, "ground_state": {"method": "r²SCAN", "program": "dft", "energy_above_hull_meV_per_atom": 64, "magnetic_order": "antiferromagnetic"}, "notes_on_the_results": {"notes": ["The plasma frequency is 4.51 eV along a, 2.75 along b and 2.73 along c, with a root mean square of 3.43. On their own k-mesh, these sums have 0.52 states per eV and atom at the Fermi level.", "The resistivity times λ is 8.49 × 10⁻¹⁶ Ω m² along a, 21.7 along b and 22.1 along c, with a harmonic mean of 14.3."]}, "run_times": {"this_property": ["r²SCAN single point with band energies, 5 runs (16 atoms, 432 k-points, spin-polarised): from 66 s (bands at 176 k-points) to 1.8 min (bands at 320 k-points) on 16 vCPUs, summing to 7.5 min.", "BoltzTraP2, band interpolation and Boltzmann transport, 3 runs (16 atoms): from 7 s (26 bands, 72 irreducible k-points) to 10 s (26 bands, 462 irreducible k-points) on 4 vCPUs (AMD EPYC), summing to 24 s.", "Together these used 2.0 vCPU-hours."]}}